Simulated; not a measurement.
{"formula": "FeSn2(BO3)2", "space_group": "C2/m", "property": "magnetic ground state among collinear orders", "method": {"name": "r²SCAN+U+rVV10 (U = 2.5 eV on Fe)", "program": "dft", "known_error": "On oxides and halides with a U in our tests, it told rightly whether a magnet has a net moment or is an antiferromagnet in 158 of 184, missed measured ordered moments by 0.3 μB on average, and gave an order to 10 of 11 that really have none. Its competing phases and elements may have used one too. Put on one zero, their energies agreed within 0.13 meV per atom in nine of ten, but about one magnetic run in fifty ended in another state."}, "notes": ["The moments are spins alone, and a site's is that within a sphere whose radius is about 0.4 of its atom's shortest bond.", "The values with spin–orbit coupling rest on a further run, with no atom moved and the spins started along c. All the others leave it out.", "In our tests on oxides, the gap in r²SCAN with a U missed measured ones by 0.5 eV on average, and was about as often too wide as too narrow."], "caution": "Some of these results are doubtful; see the notes after them.", "structure": {"cell": {"a": 8.021, "b": 5.64, "c": 6.283, "beta": 96.93}, "sites": [["Fe", "2a", 0, 0, 0], ["Sn", "4i", 0.2901, 0, 0.6714], ["B", "4i", 0.3982, 0, 0.1517], ["O", "4i", 0.2568, 0, 0.0064], ["O", "8j", -0.0192, 0.2938, 0.2241]], "relaxed_in": "r²SCAN+U+rVV10 (U = 2.5 eV on Fe)", "starting_structure": "a calculated one from the Open Quantum Materials Database"}, "values": {"magnetic_order": "antiferromagnetic", "kind_of_order_is_decided_in_this_method": true, "net_moment_μB_per_formula_unit": 0.0, "site_moments_μB": {"Fe": [3.46, -3.46]}, "with_spin_orbit": {"sizes_of_spin_moments_μB": {"Fe": 3.46}}, "without_it_on_the_same_k_points": {"sizes_of_spin_moments_μB": {"Fe": 3.46}}, "list_of_orders": [{"order": "the ground state's order (spins opposed in half of the Fe–Fe pairs at 4.90 Å and all at 6.29 Å)", "energy_meV_per_magnetic_atom": -4.6}, {"order": "spins opposed in half of the Fe–Fe pairs at 4.90 Å and none at 6.29 Å", "energy_meV_per_magnetic_atom": -4.5}, {"order": "spins opposed in all of the Fe–Fe pairs at 4.90 Å and all at 6.29 Å", "energy_meV_per_magnetic_atom": -0.9}, {"order": "spins opposed in all of the Fe–Fe pairs at 4.90 Å and none at 6.29 Å", "energy_meV_per_magnetic_atom": -0.8}, {"order": "parallel spins", "energy_meV_per_magnetic_atom": 0}]}, "ground_state": {"method": "r²SCAN+U+rVV10", "program": "dft", "energy_above_hull_meV_per_atom": 152}, "notes_on_the_results": {"notes": ["By their coarse meshes of k-points, the list's energies can be several meV off.", "The crystal's relaxation moved far from the starting structure.", "Spins are opposed in half of the Fe–Fe pairs at 4.90 Å and in all at 5.64 Å. The spins form alternating (1 1 −1) layers, 3.8 Å apart.", "This is the lowest state found from 11 collinear starts. The list's distances and energies, per Fe, are from rougher runs with fewer k-points, on the structure relaxed from parallel spins. With the two compared states relaxed and with the full k-points, this state lies 4.6 meV per Fe below parallel spins. The list leaves out further states, from 0.0 up.", "The electrons with a U may settle in several states, and this is the lowest that a search found in this cell."]}}